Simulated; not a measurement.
{"formula": "BiZrS2", "space_group": "R-3m", "property": "Bader charges", "method": {"name": "r²SCAN, with Bader's analysis of the density", "program": "our DFT code", "known_error": "In our tests on over 100 crystals, our DFT code's and VASP's mean charges of an element differed by 0.01 e in the median, and by about 0.3 e at most, in perchlorates, where our DFT code's match a calculation with all the electrons."}, "notes": ["A Bader charge is not an oxidation state: in a salt it's usually smaller, and in an alloy it also counts how the atoms share the space.", "Our own script averages the atoms' charges, and gives any maximum of the density on a bond between two like atoms of a non-metal or metalloid to those atoms.", "Electrons between the atoms, as in an electride, count as an atom's unless the density has a maximum there.", "The values leave out spin–orbit coupling."], "values": {"mean_charges_e": {"Bi": 0.4, "Zr": 1.99, "S": -1.2}, "mean_basin_volumes_Å3": {"Bi": 33.2, "Zr": 12.8, "S": 25.9}}, "structure": {"cell": {"a": 3.582, "c": 26.416}, "sites": [["Bi", "3a", 0, 0, 0], ["Zr", "3b", 0, 0, 0.5], ["S", "6c", 0, 0, 0.1084]], "relaxed_in": "r²SCAN", "starting_structure": "a calculated one from the Alexandria database"}, "ground_state": {"method": "r²SCAN", "program": "our DFT code", "energy_above_hull_meV_per_atom": 122, "magnetic_order": "none"}, "run_times": {"this_property": ["Our DFT code, r²SCAN single point with Bader charges (4 atoms, 2,700 k-points): 22 s on 4 vCPUs (AMD EPYC)."]}}